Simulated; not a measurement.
{"formula": "La4Ru2Zn", "space_group": "R-3m", "property": "Mössbauer parameters", "of": {"nucleus": "99Ru"}, "method": {"name": "r²SCAN", "program": "dft", "known_error": "In our tests its isomer shifts missed 11 measured ones by 0.06 mm/s on average, of a range of 1.9."}, "notes": ["The parameters are for atoms at rest. Velocities are for the γ ray of 89.4 keV. The coupling is eQVzz, for the excited level's tabulated quadrupole moment Q of +231 mb (Stone, IAEA, INDC(NDS)-0833, 2021).", "The isomer shift is against Ru metal, from the density at the nucleus by a straight line that is fitted to the measured shifts of 11 sites. Four of those are complex ions, which we calculated in salts of our own choice. We haven't compared this nucleus's calculated couplings with measured ones."], "structure": {"cell": {"a": 4.786, "c": 29.26}, "sites": [["La", "6c", 0, 0, 0.2061], ["La", "6c", 0, 0, 0.3853], ["Ru", "6c", 0, 0, 0.0883], ["Zn", "3a", 0, 0, 0]], "relaxed_in": "r²SCAN", "starting_structure": "a calculated one from the Alexandria database"}, "values": {"sites": {"Ru": {"isomer_shift_mm_per_s": 0.26, "quadrupole_coupling_mm_per_s": -0.94, "Vzz_1e21_V_per_m2": -12.2, "asymmetry": 0, "Vzz_axis": "along c (towards a neighbouring Zn)"}}}, "ground_state": {"method": "r²SCAN", "program": "dft", "energy_above_hull_meV_per_atom": 91, "magnetic_order": "none"}, "notes_on_the_results": {"notes": ["By Löwdin's projections, Ru's d orbitals hold 7.57 electrons, and dxy + dx²−y² − (dxz + dyz)/2 − dz² is +0.01, with z along the axis of Vzz. These counts move charge from anions to cations, so they compare only between sites with like neighbours, and to about 0.03 electron. A positive imbalance makes Vzz more positive, but uneven p orbitals, which aren't counted, often outweigh it."]}, "run_times": {"this_property": ["r²SCAN single point with electric field gradients, 2 runs (7 atoms): 13 s (1,323 k-points) and 22 s (2,646 k-points) on 16 vCPUs (Intel Xeon).", "r²SCAN single point (7 atoms, 512 k-points): 33 s on 4 vCPUs (Intel Xeon).", "Together these used 12 vCPU-minutes."]}}